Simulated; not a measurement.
{"formula": "ZrS2", "space_group": "P-3m1", "property": "point defect", "of": {"defect": "Al on Zr's site"}, "method": {"name": "DD-RSH-CAM supercell at one k-point, with the atoms held where r²SCAN+rVV10 left them after a search in PBEsol, and corrected for its size", "program": "VASP 6.6.1, with our DFT code for the band gap and the permittivities, and pydefect 0.10.1 for the correction", "known_error": "Four deep acceptors' levels were 0.4 to 1.2 eV deeper than measured."}, "notes": ["Charges from +1 to −1 were calculated, in a supercell of 54 atoms whose images lie 11.0 Å apart. There, at one mean-value k-point, away from Γ, VASP relaxed nine defect structures with PBEsol, and then, with r²SCAN+rVV10, the best at each charge that the defect held. A relaxation stops, often at its first step in the second functional, once it is predicted to gain under 4 meV more in the first or 8 meV in the second, and that gain is counted. One that runs out of steps may have up to 50 meV left. The size correction (after Kumagai and Oba) uses a static permittivity of 6 to 43 by axis.", "VASP then ran DD-RSH-CAM on three of the defect's structures and on the perfect cell, with the atoms held. Those are the states that were stable in r²SCAN or might become so, and the hybrid hasn't tested any other charge. The valence-band top is the perfect cell's highest level, moved by r²SCAN's step from its k-point to the true top, and the gap of 1.8 eV is DD-RSH-CAM's by our DFT code. DD-RSH-CAM's share of exact exchange falls from 100% at short range to 12% at long range, which is the inverse of the crystal's electronic permittivity, and is half way between at 0.4 Å. Where a band edge is made of d levels whose shell isn't full, DD-RSH-CAM's gap can be far too wide: by 1 to 3 eV in the monoxides from MnO to NiO (Liu et al., 2020, J. Phys.: Condens. Matter 32, 015502). In our tests it is 0.7 eV too wide in TiO₂, whose shell is empty, and in LiCoO₂, whose cobalt has no moment, it is 6.5 eV where HSE06 gives 4.2.", "This Al has no valence electron left to give once the defect's charge is −1, so at +1 the further holes are on the host's atoms. Only the nearest neighbours are listed, so longer bonds may be left out.", "The remaining notes are on the crystal's structure and ground state.", "A crystal with this formula and space group has been made, but this one began from another, predicted structure, and needn't have the same arrangement of atoms.", "The gap in r²SCAN+rVV10 is typically 20 to 30% too narrow, by our tests."], "structure": {"cell": {"a": 3.674, "c": 5.862}, "sites": [["Zr", "1a", 0, 0, 0], ["S", "2d", "1/3", "2/3", 0.2461]], "relaxed_in": "r²SCAN+rVV10", "starting_structure": "a guess, made by putting other elements into another crystal's structure, and relaxing or resizing it with learned potentials"}, "values": {"host_band_gap_eV": 1.85, "stable_charges": [1, -1], "transition_levels": [{"charges": "+1/-1", "above_valence_band_eV": 0.46, "below_conduction_band_eV": 1.38}]}, "ground_state": {"method": "r²SCAN+rVV10", "program": "our DFT code", "energy_above_hull_meV_per_atom": 0, "magnetic_order": "none"}, "notes_on_the_results": {"notes": ["As the Fermi level rises through the gap, the defect's charge goes from +1 to −1. (+1/−1) lies 0.46 eV above the valence-band top and 1.38 eV below the conduction-band bottom. It takes more than one electron at once (negative U), and there the charge 0 lies 0.23 eV higher.", "Counting from the valence-band top, the study from r²SCAN+rVV10's energies, in HSE06's gap of 1.7 eV, has (+1/−1) at 0.23 eV. That puts (+1/−1) 1.45 eV below HSE06's conduction-band bottom.", "At a charge of −1, it has 6 S at 2.46 Å, where Zr had 6 S at 2.57 Å. At a charge of +1, it has 6 S at 2.29 to 2.51 Å, where Zr had 6 S at 2.57 Å, and lies 0.5 Å off the site, and 2 S atoms have moved 0.7 Å towards the defect's site, and two S have formed a bond of 2.20 Å.", "The remaining notes are on the crystal's structure and ground state.", "The crystal's relaxation began in space group P-3m1 with 9 atoms in the primitive cell, and ended within 0.03 Å of a smaller cell in that group."]}, "run_times": {"this_property": ["Our DFT code, r²SCAN DFPT permittivity and Born charges with their ground state (3 atoms, 288 k-points, further k-points of its own for the field's response): 18 s on 4 vCPUs (AMD EPYC).", "Our DFT code, RPA@r²SCAN dielectric matrix at one q-point with its ground state (3 atoms, 9 k-points, 615 empty bands, 150 eV screening cutoff): 2 s on 4 vCPUs (AMD EPYC).", "Our DFT code, DD-RSH-CAM single point (3 atoms, 288 k-points): 8 s on 16 vCPUs (AMD EPYC).", "Our DFT code, DD-RSH-CAM's screened stand-in single point with band energies (3 atoms, 288 k-points, bands at 3 k-points): 19 s on 16 vCPUs (AMD EPYC).", "Our DFT code, r²SCAN single point, 2 runs (3 atoms): 3 s (144 k-points) and 4 s (700 k-points) on 4 vCPUs (AMD EPYC).", "Our DFT code, r²SCAN single point with band energies, 2 runs (3 atoms, 144 k-points): 4 s (bands at 41 k-points) and 6 s (bands at 127 k-points) on 4 vCPUs (AMD EPYC).", "Our DFT code, HSE06 single point with band energies (3 atoms, 288 k-points, bands at 3 k-points): 15 s on 16 vCPUs (Intel Xeon).", "Our DFT code, r²SCAN single point with band energies (3 atoms, 288 k-points, bands at 4 k-points): 4 s on 4 vCPUs (Intel Xeon).", "Our DFT code, r²SCAN DFPT Γ-point phonons, permittivity and Born charges with their ground state (3 atoms, 288 k-points, further k-points of its own for the field's response): 17 s on 4 vCPUs (Intel Xeon).", "pydefect, finite-size charge corrections, 14 runs: 2 to 3 s each on 4 vCPUs, summing to 36 s.", "Its runs, timed or not, include those on the perfect crystal, and the semilocal search for the defect's structures."]}}